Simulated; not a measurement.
{"formula": "WCo3", "space_group": "P-6m2", "property": "dilute substitutional solute", "of": {"solute": "In"}, "method": {"name": "r²SCAN supercell, relaxed in a fixed cell and corrected for its strain", "program": "dft", "known_error": "In pure non-magnetic metals, plain r²SCAN missed 22 measured heats of solution by 0.13 eV on average and up to 0.5, 32 changes of volume by 0.6 Å³ and up to 3.8, with transition metals' the worst, and 18 bindings with a vacancy by 0.07 eV and up to 0.2, and all three heats at saturation were 0.3 to 0.7 eV too high; no compound was checked; no magnet was checked in this functional."}, "notes": ["One atom of In took the place of one of Co or W in an antiferromagnetic supercell of 104 atoms that repeats every 9.5 Å, and the atoms were relaxed in the fixed cell. Each of three unlike sites was calculated.", "No site between the atoms was calculated. Each relaxation kept its starting symmetry, so a lower form with less would have been missed. Zero-point motion and the entropy of vibrations are left out.", "An element's sites are numbered in the order in which the structure lists them.", "The values leave out spin–orbit coupling.", "The remaining notes are on the crystal's structure and ground state.", "r²SCAN can give a metal moments that are too large, or that the real one lacks, and can choose the wrong order."], "caution": "Some of these results are doubtful; see the notes after them.", "values": {"replaces": "Co", "site": ["Co", "1b", 0, 0, 0.5], "heat_of_solution_from_its_element_eV": 0.01, "chemical_potential_of_the_replaced_atom_for_that_heat_from_its_element_eV": 0.0, "heat_of_solution_at_saturation_eV": 0.03, "change_of_volume_Å3_per_solute_atom": 10.2}, "structure": {"cell": {"a": 2.624, "c": 8.227}, "sites": [["W", "1a", 0, 0, 0], ["Co", "1b", 0, 0, 0.5], ["Co", "2h", "1/3", "2/3", 0.2674]], "relaxed_in": "r²SCAN", "starting_structure": "an ordered model of a disordered alloy, made by putting other elements into a structure from the Materials Project or the Crystallography Open Database and relaxing it with the learned potential PET-OMat"}, "ground_state": {"method": "r²SCAN", "program": "dft", "energy_above_hull_meV_per_atom": 305, "magnetic_order": "antiferromagnetic"}, "notes_on_the_results": {"notes": ["Another defect let the crystal relax to a form that is 4 meV per atom lower, so the crystal may be unstable, though in a metal so small a gain may come from the sampling of k-points.", "Its heat of solution on Co1 is 0.01 eV, counted from tetragonal In (space group I4/mmm). That is for the growth of the host that favours the solute most, with a chemical potential, counted from the element at 0 K, of 0.00 eV for Co, in equilibrium with elemental W. It would be 0.36 eV on Co2 and 0.55 eV on W, in the growth that favours each. At saturation the heat on Co1 is 0.03 eV, with chemical potentials, counted from the elements at 0 K, of −0.02 eV for In and 0.00 eV for Co, in equilibrium with elemental W and solid CoIn₃ from the Materials Project. With little or no cost even then, it may dissolve far beyond the dilute limit, or form a compound that isn't listed. The host lies 305 meV per atom above its competing phases, which set the chemical potentials. Its own atoms' are on average that much higher, and one element's may be several times that, which would shift the heats.", "Relaxing moves the nearest atoms: 12 Co by 0.16 Å outwards on average. By the cell's stress and the host's bulk modulus, each atom of In would swell the crystal by 10.2 Å³, or 83% of a mean atom's volume. For the fixed cell's strain, 0.04 eV has been taken off its energy there. For so large a misfit, larger cells changed the heats by up to 0.2 eV in our tests. The In itself has next to no moment. The cell has a net moment of 2.80 μB.", "The remaining notes are on the crystal's structure and ground state.", "Another structure of this formula, a measured one (COD 1524836) in space group P6_3/mmc, lies 217 meV per atom below the crystal."]}, "run_times": {"this_property": ["Choice of a supercell: 2 s on 16 vCPUs (Intel Xeon).", "r²SCAN single point, 3 runs (8 atoms, 1,404 k-points, spin-polarised): 80 to 85 s each on 16 vCPUs (AMD EPYC), summing to 4.2 min.", "r²SCAN single point, 4 runs (104 atoms, 108 k-points, spin-polarised): 10 to 26 min each on 32 vCPUs, summing to 69 min.", "r²SCAN relaxation in a fixed cell, 6 runs (104 atoms, 18 k-points, spin-polarised): from 9.5 min (6 steps) to 17 min (11 steps) on 16 vCPUs (AMD EPYC), summing to 74 min.", "Together these used 58 vCPU-hours.", "Its runs, timed or not, include those on the perfect crystal, but not any shared ones behind its elements' energies and its competing phases."]}}